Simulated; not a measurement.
{"formula": "Y2(SeO4)3", "space_group": "R-3c", "property": "refractive index and optical absorption", "method": {"name": "r²SCAN by independent particles, moved to HSE06's gap, without excitons, local fields, phonons or spin–orbit coupling", "program": "dft", "known_error": "In our tests on 54 crystals with direct gaps over 1.2 eV, it missed the refractive index measured below the gap by 3% on average, while Abbe numbers were about a quarter too high, and absorption near the edge was often only half the measured."}, "notes": ["The onsets share the error of HSE06's gap. In our tests on 19 crystals other than halides to which it gave over 6 eV, HSE06 missed the measured gap, mostly an edge of absorption, by 0.65 eV on average, and was usually too narrow.", "The remaining notes are on the crystal's structure and ground state.", "The gap in r²SCAN is typically 20 to 30% too narrow, by our tests."], "values": {"refractive_index_at_long_wavelengths": 1.57, "electronic_permittivity": 2.45, "refractive_index_at_589_nm": 1.58, "birefringence_at_long_wavelengths": 0.0, "birefringence_at_589_nm": 0.0, "abbe_number": 53, "onset_of_direct_absorption_at_1_per_μm_eV": 6.78, "onset_above_band_gap_eV": 0.39, "onset_of_direct_absorption_at_10_per_μm_eV": 7.44, "direct_absorption_at_589_nm_per_μm": 0, "efficiency_of_an_ideal_solar_cell_0.5_μm_thick_by_direct_absorption_percent": 0.0}, "structure": {"cell": {"a": 9.534, "c": 25.081}, "sites": [["Y", "12c", 0, 0, 0.1453], ["Se", "18e", 0.2834, 0, 0.25], ["O", "36f", 0.0415, 0.2068, 0.1981], ["O", "36f", 0.0302, 0.2062, 0.9046]], "relaxed_in": "r²SCAN", "starting_structure": "a guess, made by putting other elements into another crystal's structure, and relaxing or resizing it with learned potentials"}, "ground_state": {"method": "r²SCAN", "program": "dft", "energy_above_hull_meV_per_atom": 0, "magnetic_order": "none"}, "notes_on_the_results": {"notes": ["Every transition is moved up by 1.28 eV, which makes the least direct gap 6.39 eV, as in HSE06. That is also its band gap.", "The transition across r²SCAN's least direct gap, at Γ, is forbidden or nearly so: its Kane energy 2|p|²/m is under 0.01 eV. The first transition at that point whose mean Kane energy is 1 eV or more lies 1.18 eV higher.", "Direct absorption that is under 1 per μm, but can still matter in a thick piece, begins at the least direct gap of 6.39 eV.", "The polarisations' onsets lie close together: their spread, from where one reaches 1 per μm to where all do, is 0.01 eV.", "Up to 13 eV, the mean ε₂, smoothed by 0.1 eV, has peaks of 3.3 at 8.6 eV, 3.0 at 10.7 eV and 3.1 at 11.8 eV."]}, "run_times": {"this_property": ["HSE06 single point (34 atoms, 2×2×2 k-mesh): 16 s on 16 vCPUs (AMD EPYC).", "r²SCAN single point with independent-particle optics (34 atoms, 3×3×3 k-mesh, 289 bands, k·p interpolation between the k-points): 2.1 min on 4 vCPUs (AMD EPYC).", "r²SCAN single point with independent-particle optics (34 atoms, 3×3×3 k-mesh, 1 k-point for the optics, 95 empty bands): 46 s on 4 vCPUs (AMD EPYC).", "Together these used 16 vCPU-minutes."]}}